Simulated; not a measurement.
{"formula": "TaPtSi", "space_group": "Pnma", "property": "electric field gradients and quadrupole couplings", "method": {"name": "r²SCAN", "program": "dft", "known_error": "These runs use's own PAW data, which differ from the ground state's."}, "notes": ["The gradients are for atoms at rest. Vzz is the tensor's principal value of largest size. A coupling is the size of eQVzz/h, for the isotope's tabulated quadrupole moment Q (Stone, IAEA, INDC(NDS)-0833, 2021).", "Spin–orbit coupling is left out, which can move the gradients at and beside Ta and Pt. In our tests it moved some heavy elements' by next to nothing, and Bi's in Bi₂Se₃ by over half.", "We haven't compared a gradient at Pt with measurement, so the known error doesn't cover it."], "caution": "Some of these results are doubtful; see the notes after them.", "values": {"sites": {"Ta": {"Vzz_1e21_V_per_m2": -5.75, "asymmetry": 0.86, "isotope": "181Ta", "quadrupole_coupling_size_MHz": 441, "highest_NQR_line_MHz": 87.1}, "Pt": {"Vzz_1e21_V_per_m2": -5.74, "asymmetry": 0.4, "Vzz_axis": "at 57° to its shortest bond (to Si)"}, "Si": {"Vzz_1e21_V_per_m2": 0.87, "asymmetry": 0.25}}}, "structure": {"cell": {"a": 6.437, "b": 3.803, "c": 7.393}, "sites": [["Ta", "4c", 0.0256, 0.25, 0.1619], ["Pt", "4c", 0.1526, 0.25, 0.5687], ["Si", "4c", 0.2707, 0.25, 0.874]], "relaxed_in": "r²SCAN", "starting_structure": "a calculated one from the Materials Project"}, "ground_state": {"method": "r²SCAN", "program": "dft", "energy_above_hull_meV_per_atom": 0, "magnetic_order": "none"}, "notes_on_the_results": {"notes": ["By Löwdin's projections in the DFT code, Pt's d orbitals hold 8.92 electrons, and dxy + dx²−y² − (dxz + dyz)/2 − dz² is +0.05, with z along the axis of Vzz. These counts move charge from anions to cations, so they compare only between sites with like neighbours, and to about 0.03 electron. A positive imbalance makes Vzz more positive, but uneven p orbitals, which aren't counted, often outweigh it.", "The gradient at Pt is what is left of large parts that cancel.", "At Ta and Si, a coarser mesh of k-points may change the gradient by up to a quarter, or by 0.04 × 10²¹ V/m² where it is small.", "Where the asymmetry is near 1, Vzz's sign and axis say little."]}, "run_times": {"this_property": ["r²SCAN single point with electric field gradients (12 atoms, 1,008 k-points): 78 s on 4 vCPUs (Intel Xeon).", "r²SCAN single point with electric field gradients on a coarser k-mesh as a check (12 atoms, 500 k-points): 2.1 min on 4 vCPUs (Intel Xeon).", "r²SCAN single point (12 atoms, 500 k-points): 12 s on 16 vCPUs (AMD EPYC).", "Together these used 17 vCPU-minutes."]}}